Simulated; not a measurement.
{"formula": "MnNiRuZn", "space_group": "P4mm", "property": "Mössbauer parameters", "of": {"nucleus": "99Ru"}, "method": {"name": "r²SCAN", "program": "dft", "known_error": "In our tests its isomer shifts missed 11 measured ones by 0.06 mm/s on average, of a range of 1.9."}, "notes": ["The parameters are for atoms at rest. Velocities are for the γ ray of 89.4 keV. The coupling is eQVzz, for the excited level's tabulated quadrupole moment Q of +231 mb (Stone, IAEA, INDC(NDS)-0833, 2021).", "The hyperfine field rests on the calculated magnetic order, leaves out its orbital and dipolar parts, which can be as large, and isn't given as a value. In our tests on two oxides, with parallel spins, it was 0.9 and 2.9 times the measured one.", "The isomer shift is against Ru metal, from the density at the nucleus by a straight line that is fitted to the measured shifts of 11 sites. Four of those are complex ions, which we calculated in salts of our own choice. We haven't compared this nucleus's calculated couplings with measured ones.", "The gradients are those of the magnetic state, whose order, uneven filling of the orbitals or slight distortion can give a site a gradient or an asymmetry that the structure's symmetry forbids.", "The remaining notes are on the crystal's structure and ground state.", "r²SCAN can give a metal moments that are too large, or that the real one lacks, and can choose the wrong order."], "values": {"sites": {"Ru": {"isomer_shift_mm_per_s": -0.25, "quadrupole_coupling_mm_per_s": -0.19, "Vzz_1e21_V_per_m2": -2.39, "asymmetry": 0, "Vzz_axis": "along c", "contact_hyperfine_field_T": null}}}, "structure": {"cell": {"a": 2.93, "c": 5.877}, "sites": [["Mn", "1a", 0, 0, 0], ["Ni", "1b", 0.5, 0.5, 0.243], ["Ru", "1b", 0.5, 0.5, 0.7521], ["Zn", "1a", 0, 0, 0.4764]], "relaxed_in": "r²SCAN", "starting_structure": "a calculated one from the Alexandria database"}, "ground_state": {"method": "r²SCAN", "program": "dft", "energy_above_hull_meV_per_atom": 47, "magnetic_order": "ferromagnetic"}, "notes_on_the_results": {"notes": ["At Ru the calculation gives a contact hyperfine field of −23.3 T, counted as positive along the crystal's net spin moment.", "By Löwdin's projections, Ru's d orbitals hold 7.60 electrons, and dxy + dx²−y² − (dxz + dyz)/2 − dz² is −0.14, with z along the axis of Vzz. These counts move charge from anions to cations, so they compare only between sites with like neighbours, and to about 0.03 electron. A positive imbalance makes Vzz more positive, but uneven p orbitals, which aren't counted, often outweigh it."]}, "run_times": {"this_property": ["r²SCAN single point with electric field gradients, 2 runs (4 atoms, spin-polarised): 64 s (7,938 k-points) and 2.6 min (20,184 k-points) on 16 vCPUs (AMD EPYC).", "r²SCAN single point (4 atoms, 4,096 k-points, spin-polarised): 2.5 min on 4 vCPUs (AMD EPYC).", "Together these used 68 vCPU-minutes."]}}